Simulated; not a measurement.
{"formula": "Sr2MnHfO6", "space_group": "C2/m", "property": "magnetic ground state among collinear orders", "method": {"name": "r²SCAN+U (U = 1.7 eV on Mn)", "program": "dft", "known_error": "On oxides and halides with a U in our tests, it told rightly whether a magnet has a net moment or is an antiferromagnet in 158 of 184, missed measured ordered moments by 0.3 μB on average, and gave an order to 10 of 11 that really have none. Its competing phases and elements may have used any of our builds. Put on one zero, their energies agreed within 0.13 meV per atom in nine of ten, but about one magnetic run in fifty ended in another state."}, "notes": ["The moments are spins alone, and a site's is that within a sphere whose radius is about 0.4 of its atom's shortest bond.", "The values with spin–orbit coupling rest on a further run, with no atom moved and the spins started along c. All the others leave it out.", "In our tests on oxides, the gap in r²SCAN with a U missed measured ones by 0.5 eV on average, and was about as often too wide as too narrow."], "caution": "Some of these results are doubtful; see the notes after them.", "structure": {"cell": {"a": 9.652, "b": 5.572, "c": 5.593, "beta": 125.35}, "sites": [["Sr", "4i", 0.2505, 0, 0.7516], ["Mn", "2a", 0, 0, 0], ["Hf", "2d", 0, 0.5, 0.5], ["O", "4i", 0.2402, 0, 0.2764], ["O", "8j", 0.0186, 0.2406, 0.7786]], "relaxed_in": "r²SCAN+U (U = 1.7 eV on Mn)", "starting_structure": "a calculated one from the Alexandria database"}, "values": {"magnetic_order": "antiferromagnetic", "kind_of_order_is_decided_in_this_method": true, "net_moment_μB_per_formula_unit": 0.0, "site_moments_μB": {"Mn": [2.57, -2.57]}, "with_spin_orbit": {"sizes_of_spin_moments_μB": {"Mn": 2.57}}, "without_it_on_the_same_k_points": {"sizes_of_spin_moments_μB": {"Mn": 2.57}}, "list_of_orders": [{"order": "the ground state's order (spins opposed in 3/5 of the Mn–Mn pairs at 5.57 Å and all at 5.59 Å)", "energy_meV_per_magnetic_atom": -12.5}, {"order": "spins opposed in 3/5 of the Mn–Mn pairs at 5.57 Å and none at 5.59 Å", "energy_meV_per_magnetic_atom": -12.4}, {"order": "spins opposed in 2/5 of the Mn–Mn pairs at 5.57 Å and all at 5.59 Å", "energy_meV_per_magnetic_atom": -12.1}, {"order": "spins opposed in 4/5 of the Mn–Mn pairs at 5.57 Å and none at 5.59 Å", "energy_meV_per_magnetic_atom": -11.8}, {"order": "parallel spins", "energy_meV_per_magnetic_atom": 0}]}, "ground_state": {"method": "r²SCAN+U", "program": "dft", "energy_above_hull_meV_per_atom": 0}, "notes_on_the_results": {"notes": ["By their coarse meshes of k-points, the list's energies can be several meV off.", "Spins are opposed in 3/5 of the Mn–Mn pairs at 5.57 Å and in all at 5.59 Å. The spins form alternating (1 1 −1) layers, 3.9 Å apart.", "This is the lowest state found from seven collinear starts. The list's distances and energies, per Mn, are from rougher runs with fewer k-points, on the structure relaxed from parallel spins. With the full k-points, and relaxed only where that promised a gain, this state lies 12.3 meV per Mn below parallel spins. Relaxing this order promised next to no gain, so its structure is the one to which the parallel start relaxed. In rougher runs, whose k-points may differ, another magnetic order lies only 0.4 meV per Mn above the one that is given, and has a gap in r²SCAN+U that is about 0.4 eV wider. The list leaves out the state without moments, which lies at +3121."]}}